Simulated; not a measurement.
{"series": "Core levels of the products of the adsorption of compounds of Al on Si₀.₅Ge₀.₅(100), with OH on each dimer's Si and H on its Ge, on alternate sides of the row", "what_changes": "the ligands", "about": "These values are gathered from the members' own records, and the series may have further members that aren't given here. A pair of members is compared in the methods that have both. The methods disagree on it if two put it in opposite orders, each by more than any stated margin, and it's otherwise too close to tell if one is within that margin. Signs are counted likewise. A percentage is null where the mean size is within the margin. Agreement between methods doesn't show that they're right.", "quantities": [{"quantity": "Al 2p3/2 binding energy from the clean face's vacuum level, in eV", "methods_and_checks": ["Plane-wave PAW DFT in VASP 6.6.1, as the difference of total energies with and without a core hole, corrected on a surface for the hole's periodic images. Each functional takes the same structure, which r²SCAN+rVV10 in our DFT code relaxed, mostly from a learned potential's proposal. Each element's binding energies are tied to one measured line, so the functionals' agreement on their size shows little, and it's their changes between members that test them. The runs have a frozen core, and on our test molecules r²SCAN's 2p shifts of Al, Si, P and S were on average 6 to 7% larger than all-electron PySCF's, by up to 0.6 eV, and some metals' were off by as large a share or more. A small shift whose initial- and final-state parts nearly cancel can be off by a larger one. A member with unlike atoms of an element gives the sort that its note names. Unless the quantity names an element, that atom can be of another element from one member to the next, as the one that binds comes first. Outside metals each face has its own zero, its vacuum level, so a change of binding energy between faces includes that of their potentials, and spectra wouldn't show it as it stands. Members can differ in their site and coverage, and their own records have the known errors."], "members": [{"member": "AlMe3", "note": "2p3/2 of Al in C2H6Al, bonded to 2 C, and to O of the surface; its sort is unchecked against measurements", "r²SCAN": 77.82, "HSE06": 77.82, "PBEsol": 77.71}, {"member": "AlMe2(OiPr)", "note": "2p3/2 of Al in C5H13AlO, bonded to 2 C and O, and to O of the surface; its sort is unchecked against measurements", "r²SCAN": 77.65, "HSE06": 77.59, "PBEsol": 77.53}, {"member": "AlEt3", "note": "2p3/2 of Al in C4H10Al, bonded to 2 C, and to O of the surface; its sort is unchecked against measurements", "r²SCAN": 78.47, "HSE06": 78.5, "PBEsol": 78.34}], "agreement": {"margin": 0.1, "all methods": {"on_each_member's_sign": {"agree": 3, "disagree": 0}, "on_each_pair's_order": {"agree": 3, "disagree": 0}}, "HSE06 against r²SCAN": {"on_each_member's_sign": {"agree": 3, "disagree": 0}, "on_each_pair's_order": {"agree": 3, "disagree": 0}, "mean_difference": -0.01, "mean_absolute_difference_as_percent_of_the_mean_size": 0.0, "mean_absolute_difference_in_changes_between_members_as_percent_of_their_mean_size": 11.0}, "PBEsol against r²SCAN": {"on_each_member's_sign": {"agree": 3, "disagree": 0}, "on_each_pair's_order": {"agree": 3, "disagree": 0}, "mean_difference": -0.12, "mean_absolute_difference_as_percent_of_the_mean_size": 0.2, "mean_absolute_difference_in_changes_between_members_as_percent_of_their_mean_size": 2.4}}}, {"quantity": "shift of the named atom's line from the free molecule's, in eV", "methods_and_checks": ["Plane-wave PAW DFT in VASP 6.6.1, as the difference of total energies with and without a core hole, corrected on a surface for the hole's periodic images. Each functional takes the same structure, which r²SCAN+rVV10 in our DFT code relaxed, mostly from a learned potential's proposal. Each element's binding energies are tied to one measured line, so the functionals' agreement on their size shows little, and it's their changes between members that test them. The runs have a frozen core, and on our test molecules r²SCAN's 2p shifts of Al, Si, P and S were on average 6 to 7% larger than all-electron PySCF's, by up to 0.6 eV, and some metals' were off by as large a share or more. A small shift whose initial- and final-state parts nearly cancel can be off by a larger one. A member with unlike atoms of an element gives the sort that its note names. Unless the quantity names an element, that atom can be of another element from one member to the next, as the one that binds comes first. Outside metals each face has its own zero, its vacuum level, so a change of binding energy between faces includes that of their potentials, and spectra wouldn't show it as it stands. Members can differ in their site and coverage, and their own records have the known errors."], "members": [{"member": "AlMe3", "note": "2p3/2 of Al in C2H6Al, bonded to 2 C, and to O of the surface; counted from free AlMe3's Al bonded to 3 C; its sort is unchecked against measurements", "r²SCAN": -1.52, "HSE06": -1.48, "PBEsol": -1.61}, {"member": "AlMe2(OiPr)", "note": "2p3/2 of Al in C5H13AlO, bonded to 2 C and O, and to O of the surface; counted from free AlMe2(OiPr)'s Al bonded to O and 2 C; its sort is unchecked against measurements", "r²SCAN": -1.79, "HSE06": -1.84, "PBEsol": -1.85}, {"member": "AlEt3", "note": "2p3/2 of Al in C4H10Al, bonded to 2 C, and to O of the surface; counted from free AlEt3's Al bonded to 3 C; its sort is unchecked against measurements", "r²SCAN": -0.43, "HSE06": -0.38, "PBEsol": -0.53}], "agreement": {"margin": 0.1, "all methods": {"on_each_member's_sign": {"agree": 3, "disagree": 0}, "on_each_pair's_order": {"agree": 3, "disagree": 0}}, "HSE06 against r²SCAN": {"on_each_member's_sign": {"agree": 3, "disagree": 0}, "on_each_pair's_order": {"agree": 3, "disagree": 0}, "mean_difference": 0.0133, "mean_absolute_difference_as_percent_of_the_mean_size": 3.7, "mean_absolute_difference_in_changes_between_members_as_percent_of_their_mean_size": 7.4}, "PBEsol against r²SCAN": {"on_each_member's_sign": {"agree": 3, "disagree": 0}, "on_each_pair's_order": {"agree": 3, "disagree": 0}, "mean_difference": -0.0833, "mean_absolute_difference_as_percent_of_the_mean_size": 6.7, "mean_absolute_difference_in_changes_between_members_as_percent_of_their_mean_size": 2.9}}}, {"quantity": "C 1s binding energy from the clean face's vacuum level, in eV", "methods_and_checks": ["Plane-wave PAW DFT in VASP 6.6.1, as the difference of total energies with and without a core hole, corrected on a surface for the hole's periodic images. Each functional takes the same structure, which r²SCAN+rVV10 in our DFT code relaxed, mostly from a learned potential's proposal. Each element's binding energies are tied to one measured line, so the functionals' agreement on their size shows little, and it's their changes between members that test them. The runs have a frozen core, and on our test molecules r²SCAN's 2p shifts of Al, Si, P and S were on average 6 to 7% larger than all-electron PySCF's, by up to 0.6 eV, and some metals' were off by as large a share or more. A small shift whose initial- and final-state parts nearly cancel can be off by a larger one. A member with unlike atoms of an element gives the sort that its note names. Unless the quantity names an element, that atom can be of another element from one member to the next, as the one that binds comes first. Outside metals each face has its own zero, its vacuum level, so a change of binding energy between faces includes that of their potentials, and spectra wouldn't show it as it stands. Members can differ in their site and coverage, and their own records have the known errors."], "members": [{"member": "AlMe3", "note": "1s of C in CH3, bonded to 3 H, and to Si of the surface; its sort is unchecked against measurements", "r²SCAN": 288.54, "HSE06": 288.57, "PBEsol": 288.55}, {"member": "AlMe2(OiPr)", "note": "1s of C in C5H13AlO, bonded to H, O and 2 C; its own record has a doubt; its sort is unchecked against measurements. Its energy was slow to settle, probably as electrons drifted into a level that the hole pulls down, so every functional's value may include some or all of that transfer.", "HSE06": 291.12, "PBEsol": 290.95}, {"member": "AlEt3", "note": "1s of C in C2H5, bonded to 2 H and C, and to Si of the surface; its sort is unchecked against measurements", "r²SCAN": 288.77, "HSE06": 288.83, "PBEsol": 288.79}]}, {"quantity": "shift from the substrate's own line, of a surface atom that the species has changed, in eV", "methods_and_checks": ["Plane-wave PAW DFT in VASP 6.6.1, as the difference of total energies with and without a core hole, corrected on a surface for the hole's periodic images. Each functional takes the same structure, which r²SCAN+rVV10 in our DFT code relaxed, mostly from a learned potential's proposal. Each element's binding energies are tied to one measured line, so the functionals' agreement on their size shows little, and it's their changes between members that test them. The runs have a frozen core, and on our test molecules r²SCAN's 2p shifts of Al, Si, P and S were on average 6 to 7% larger than all-electron PySCF's, by up to 0.6 eV, and some metals' were off by as large a share or more. A small shift whose initial- and final-state parts nearly cancel can be off by a larger one. A member with unlike atoms of an element gives the sort that its note names. Unless the quantity names an element, that atom can be of another element from one member to the next, as the one that binds comes first. Outside metals each face has its own zero, its vacuum level, so a change of binding energy between faces includes that of their potentials, and spectra wouldn't show it as it stands. Members can differ in their site and coverage, and their own records have the known errors."], "members": [{"member": "AlMe3", "note": "2p3/2 of surface Si bonded to Si and 2 Ge, and to C of the species; its sort is unchecked against measurements", "r²SCAN": 0.27, "HSE06": 0.27, "PBEsol": 0.24}, {"member": "AlMe2(OiPr)", "note": "2p3/2 of surface Si bonded to Si and 2 Ge, and to O of the species; its sort is unchecked against measurements", "r²SCAN": 1.17, "HSE06": 1.19, "PBEsol": 1.06}, {"member": "AlEt3", "note": "2p3/2 of surface Si bonded to Si and 2 Ge, and to C of the species; its sort is unchecked against measurements", "r²SCAN": 0.26, "HSE06": 0.26, "PBEsol": 0.22}], "agreement": {"margin": 0.1, "all methods": {"on_each_member's_sign": {"agree": 3, "disagree": 0}, "on_each_pair's_order": {"agree": 2, "disagree": 0, "too_close_to_tell": 1}}, "HSE06 against r²SCAN": {"on_each_member's_sign": {"agree": 3, "disagree": 0}, "on_each_pair's_order": {"agree": 2, "disagree": 0, "too_close_to_tell": 1}, "mean_difference": 0.00667, "mean_absolute_difference_as_percent_of_the_mean_size": 1.2, "mean_absolute_difference_in_changes_between_members_as_percent_of_their_mean_size": 2.2}, "PBEsol against r²SCAN": {"on_each_member's_sign": {"agree": 3, "disagree": 0}, "on_each_pair's_order": {"agree": 2, "disagree": 0, "too_close_to_tell": 1}, "mean_difference": -0.06, "mean_absolute_difference_as_percent_of_the_mean_size": 10.6, "mean_absolute_difference_in_changes_between_members_as_percent_of_their_mean_size": 8.8}}}]}